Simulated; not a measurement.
{"formula": "CuGa3As2Se2", "space_group": "P-4m2", "property": "point defect", "of": {"defect": "Cu vacancy"}, "method": {"name": "DD-RSH-CAM supercell at one k-point, with the atoms held where r²SCAN left them after a search in PBEsol, and corrected for its size", "program": "VASP 6.6.1, with our DFT code for the band gap and the permittivities, and pydefect 0.10.1 for the correction", "known_error": "This sort of defect wasn't checked systematically, but donors' levels deeper than 0.1 eV were 0.4 eV from measured ones on average, and anion vacancies' 0.2 eV."}, "notes": ["Those differ slightly, which adds to the error of any difference between the runs, and can by itself fail a check.", "A shallow level's depth isn't the hybrid's own, since the model takes its mass and permittivity from the study in r²SCAN.", "The remaining notes are on the crystal's structure and ground state.", "r²SCAN puts Cu's and Ag's filled d levels too high, so such a compound's gap is typically 0.6 to 1.1 eV too narrow, and can close."], "caution": "Some of these results are doubtful; see the notes after them.", "values": {"host_band_gap_eV": 1.29, "stable_charges": [0, -1], "transition_levels": [{"charges": "0/-1", "above_valence_band_eV": 0.05, "below_conduction_band_eV": 1.24, "kind": "shallow acceptor"}]}, "structure": {"cell": {"a": 3.976, "c": 11.282}, "sites": [["Cu", "1a", 0, 0, 0], ["Ga", "1d", 0, 0, 0.5], ["Ga", "2f", 0.5, 0.5, 0.2484], ["As", "2g", 0, 0.5, 0.3737], ["Se", "2g", 0, 0.5, 0.8801]], "relaxed_in": "r²SCAN", "starting_structure": "a calculated one, made by putting other elements into a structure from the Materials Project or the Crystallography Open Database and relaxing it with the learned potential PET-OMat"}, "ground_state": {"method": "r²SCAN", "program": "our DFT code", "energy_above_hull_meV_per_atom": 9, "magnetic_order": "none"}, "notes_on_the_results": {"notes": ["Charges from +1 to −1 were calculated, in a supercell of 64 atoms whose images lie 11.2 Å apart. There, at one mean-value k-point, away from Γ, VASP relaxed six defect structures with PBEsol, and then, with r²SCAN, the best at each charge that the defect held. A relaxation stops, often at its first step in the second functional, once it is predicted to gain under 4 meV more in the first or 8 meV in the second, and that gain is counted. One that runs out of steps may have up to 50 meV left. The size correction (after Kumagai and Oba) uses a static permittivity of 11.5 to 12.3 by axis, from our DFT code's perturbation theory with r²SCAN. That functional gives this crystal a direct gap of only 0.30 eV, so the permittivity is a rough one, from a coarse k-mesh that avoids the points of high symmetry.", "VASP then ran DD-RSH-CAM on two of the defect's structures and on the perfect cell, with the atoms held. Those are the states that were stable in r²SCAN or might become so, and the hybrid hasn't tested any other charge. The valence-band top is the perfect cell's highest level, moved by r²SCAN's step from its k-point to the true top, and the gap of 1.3 eV is DD-RSH-CAM's by our DFT code. DD-RSH-CAM's share of exact exchange falls from 100% at short range to 9% at long range, which is the inverse of the crystal's electronic permittivity, and is half way between at 0.4 Å. In our tests DD-RSH-CAM gives Cu₂O its measured gap, but makes those of CuCl, CuBr and CuI 0.5 to 0.8 eV too wide.", "As the Fermi level rises through the gap, the defect's charge goes from 0 to −1. (0/−1) is shallow: no deeper state of its hole was found, and a hydrogen-like model with a calculated band mass of 0.53 free-electron masses binds it by roughly 0.05 eV. No positive state was found to be stable in the gap.", "Counting from the valence-band top, the study from r²SCAN's energies, in HSE06's gap of 1.0 eV, has (0/−1) shallow, about 0.05 eV from the valence-band top by a hydrogen-like model.", "At a charge of −1, its 4 nearest Se (at first 2.40 Å away) move about 0.05 Å inwards.", "In DD-RSH-CAM some of the charge is in a band at a charge of 0, so that state is left out.", "These further numbers aren't settled. A state at a charge of 0 isn't counted, since some of the charge is in a band. If it is counted, then by DD-RSH-CAM's own states, at 0 and −1, (0/−1) lies 0.18 eV above the valence-band top. The energy of so spread a hole depends on the cell. At its one k-point, the perfect crystal's highest filled level lies 0.11 eV below the valence-band top, and the hole gains up to 0.15 eV by exchange with itself."]}, "run_times": {"this_property": ["Our DFT code, r²SCAN DFPT permittivity and Born charges with their ground state (8 atoms, 200 k-points, 1,600-point k-mesh for the density and further k-points of its own for the field's response): 45 s on 16 vCPUs (AMD EPYC).", "Our DFT code, RPA@r²SCAN dielectric matrix at one q-point with its ground state (8 atoms, 4 k-points, 744 empty bands, 150 eV screening cutoff): 13 s on 16 vCPUs (AMD EPYC).", "Our DFT code, DD-RSH-CAM single point (8 atoms, 147 k-points): 80 s on 16 vCPUs (AMD EPYC).", "Our DFT code, DD-RSH-CAM's screened stand-in single point with band energies (8 atoms, 147 k-points, bands at 2 k-points): 1.8 min on 16 vCPUs (AMD EPYC).", "Our DFT code, r²SCAN single point (8 atoms, 50 k-points): 9 s on 4 vCPUs (AMD EPYC).", "Our DFT code, HSE06 single point with band energies, 2 runs (8 atoms, 147 k-points): 71 s (bands at 2 k-points) and 2.4 min (bands at 5 k-points) on 16 vCPUs (AMD EPYC).", "Our DFT code, HSE06 single point (8 atoms, 147 k-points): 47 s on 16 vCPUs (AMD EPYC).", "Our DFT code, r²SCAN single point with band energies (8 atoms, 150 k-points, bands at 4 k-points): 14 s on 4 vCPUs (AMD EPYC).", "Our DFT code, r²SCAN DFPT permittivity and Born charges with their ground state (8 atoms, 50 k-points): 4.5 min on 4 vCPUs (AMD EPYC).", "Our DFT code, r²SCAN DFPT Γ-point phonons with their ground state (8 atoms, 50 k-points): 24 min on 4 vCPUs (AMD EPYC).", "pydefect, finite-size charge corrections, 6 runs: 2 s each on 4 vCPUs, summing to 12 s.", "Its runs, timed or not, include those on the perfect crystal, and the semilocal search for the defect's structures."]}}